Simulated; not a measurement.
{"formula": "NiPt3", "space_group": "P4/mmm", "property": "dilute substitutional solute", "of": {"solute": "Al"}, "method": {"name": "r²SCAN supercell, relaxed in a fixed cell and corrected for its strain", "program": "dft", "known_error": "In pure non-magnetic metals, plain r²SCAN missed 22 measured heats of solution by 0.13 eV on average and up to 0.5, 32 changes of volume by 0.6 Å³ and up to 3.8, with transition metals' the worst, and 18 bindings with a vacancy by 0.07 eV and up to 0.2, and all three heats at saturation were 0.3 to 0.7 eV too high; no compound was checked; no magnet was checked in this functional."}, "notes": ["One atom of Al took the place of one of Ni or Pt in a ferromagnetic supercell of 48 atoms that repeats every 9.3 Å, and the atoms were relaxed in the fixed cell. Each of three unlike sites was calculated.", "An element's sites are numbered in the order in which the structure lists them.", "The values leave out spin–orbit coupling.", "The remaining notes are on the crystal's structure and ground state.", "r²SCAN can give a metal moments that are too large, or that the real one lacks, and can choose the wrong order."], "structure": {"cell": {"a": 2.744, "c": 7.564}, "sites": [["Ni", "1a", 0, 0, 0], ["Pt", "1b", 0, 0, 0.5], ["Pt", "2h", 0.5, 0.5, 0.2284]], "relaxed_in": "r²SCAN", "starting_structure": "a calculated one from the Alexandria database"}, "values": {"replaces": "Ni", "heat_of_solution_from_its_element_eV": -2.72, "chemical_potential_of_the_replaced_atom_for_that_heat_from_its_element_eV": -0.31, "heat_of_solution_at_saturation_eV": 0.13, "change_of_volume_Å3_per_solute_atom": 1.5}, "ground_state": {"method": "r²SCAN", "program": "dft", "energy_above_hull_meV_per_atom": 3, "magnetic_order": "ferromagnetic"}, "notes_on_the_results": {"notes": ["Its heat of solution on Ni is −2.72 eV, counted from fcc Al (space group Fm-3m), so dissolving it gives off heat. That is for the growth of the host that favours the solute most, with a chemical potential, counted from the element at 0 K, of −0.31 eV for Ni, in equilibrium with solid NiPt₂ from Alexandria and solid Ni₂Pt₇ from Alexandria. The heat would be −2.33 eV on Pt1 and −2.19 eV on Pt2, in the growth that favours each. At saturation the heat on Ni is 0.13 eV, with chemical potentials, counted from the elements at 0 K, of −2.85 eV for Al and −0.31 eV for Ni, in equilibrium with solid NiPt₂ from Alexandria, solid Ni₂Pt₇ from Alexandria and solid Pt₃Al from the Materials Project. That heat depends on how stable solid NiPt₂ and solid Ni₂Pt₇ really are, for which only a predicted structure was used. The higher the heat at saturation, the less dissolves.", "With the Al on Ni, relaxing moves the nearest atoms: 8 Pt by under 0.01 Å; 4 Ni by 0.02 Å outwards. The Al stays on the site, and as nearest neighbours has 8 Pt at 2.59 Å and 4 Ni at 2.77 Å. By the cell's stress and the host's bulk modulus, each atom of Al would swell the crystal by 1.5 Å³, or 11% of a mean atom's volume. The Al has next to no moment. It changes the crystal's net moment by −2.54 μB.", "On Pt1 the Al would change the volume by −1.7 Å³, and has 12 Pt at 2.69 to 2.81 Å. On Pt2 it would change the volume by −1.3 Å³, and has 8 Pt at 2.66 to 2.71 Å and 4 Ni at 2.71 Å.", "No site between the atoms was calculated. Each cell was relaxed again after the Al had been pushed 0.3 Å off its place, so that no symmetry could hold it. That gained no more than 0.02 eV. A lower form may still have been missed. Zero-point motion and the entropy of vibrations are left out."]}, "run_times": {"this_property": ["Choice of a supercell: 3 s on 16 vCPUs (AMD EPYC).", "r²SCAN single point (4 atoms, 2,592 k-points, spin-polarised): 53 s on 4 vCPUs (AMD EPYC).", "r²SCAN single point, 2 runs (4 atoms, 2,592 k-points, spin-polarised): 48 to 60 s each on 4 vCPUs (AMD EPYC).", "r²SCAN single point, 3 runs (48 atoms, 6×6×6 k-mesh, spin-polarised): 4.0 to 6.2 min each on 16 vCPUs (AMD EPYC), summing to 15 min.", "r²SCAN relaxation in a fixed cell, 9 runs (48 atoms, 24 k-points, spin-polarised): from 52 s (4 steps) to 3.9 min (5 steps) on 16 vCPUs (AMD EPYC), summing to 17 min.", "Together these used 8.7 vCPU-hours.", "Its runs, timed or not, include those on the perfect crystal, but not any shared ones behind its elements' energies and its competing phases."]}}